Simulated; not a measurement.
{"formula": "Ru5RhAl6", "space_group": "Cmmm", "property": "optical response and colour of a metal", "method": {"name": "r²SCAN", "program": "dft", "known_error": "In our tests on 21 metals, its reflectance near 633 nm missed the measured one by 4 percentage points in the median, but by 19 to 28 in copper, TiN and AuAl₂, and in an earlier test by 38 in VN."}, "notes": ["The spectrum is that of independent particles, without local fields or spin–orbit coupling. The free electrons' damping isn't calculated, but taken as 0.1 eV. The transitions between bands are smeared by 0.1 eV, and their lifetimes, which would smooth peaks and dips, are left out.", "A reflectance is a flat surface's at normal incidence, and the colour is that of its mirror reflection in daylight. They and ε are means over polarisations. The film is free-standing and has that mean ε, and the sunlight is AM1.5G. The sphere is far smaller than the wavelength, and a value for a range is a mean over photon energy. The dip is the lowest clear local minimum from 390 to 750 nm, and its place is only rough.", "The lowest plasmon is taken as the first energy at which ε₁ rises through zero with an ε₂ under 2, or under 5 if that zero is sharp. The strongest peak of energy loss can lie far higher. Over 8 eV ε₁ often grazes zero, so the plasmon can be many eV wide, and another zero could have counted. Its energy hasn't been tested against measurement."], "structure": {"cell": {"a": 4.214, "b": 12.643, "c": 5.963}, "sites": [["Ru", "2a", 0, 0, 0], ["Ru", "4i", 0, 0.3341, 0], ["Ru", "4j", 0, 0.3339, 0.5], ["Rh", "2d", 0, 0, 0.5], ["Al", "4l", 0, 0.5, 0.2499], ["Al", "8n", 0, 0.1676, 0.25]], "relaxed_in": "r²SCAN", "starting_structure": "a calculated one from the Alexandria database"}, "values": {"unscreened_plasma_energy_of_free_electrons_eV": 6.53, "least_unscreened_plasma_energy_over_polarisations_eV": 6.2, "polarisation_of_plasmon_and_onset": "none, as they are those of the mean ε", "lowest_plasmon_eV": 23.23, "interband_onset_eV": null, "reflectance_percent": {"450 nm": 36, "550 nm": 28, "633 nm": 42, "650 nm": 49}, "permittivity_at_633_nm": {"ε1": -2.0, "ε2": 4.4}, "dip_in_reflectance": {"wavelength_nm": 560, "reflectance_percent": 28}, "interband_ε2": {"0.5 eV": 29, "0.75 eV": 9.3, "1 eV": 4.9, "1.25 eV": 3.2, "1.5 eV": 2.7, "2 eV": 4.0, "3 eV": 11, "5 eV": 5.6}, "plasmonic_quality_−ε1/ε2_at_633_nm": 0.45, "colour_CIELAB": {"L*": 62, "a*": 12, "b*": -7, "C*": 14}, "sunlight_absorbed_by_an_opaque_piece_percent": 34, "daylight_through_a_10_nm_film_percent": 56, "width_of_hyperbolic_range_eV": 0.0, "absorption_of_a_small_sphere_in_water_um2_per_um3": {"400 to 700 nm": 25, "700 to 1350 nm": 5.6}, "mean_interband_ε2_from_800_to_2500_nm": 7.4}, "ground_state": {"method": "r²SCAN", "program": "dft", "energy_above_hull_meV_per_atom": 2, "magnetic_order": "none"}, "notes_on_the_results": {"notes": ["The free electrons' plasma energy is 6.53 eV (6.7 along a, 6.2 along b and 6.7 along c). The mean ε₁ first rises through zero at 2.08 eV, but with an ε₂ of 4.9 that is too damped to count as a plasmon. With such a loss a zero counts only if its width is under a fifth of its energy, and this one's width is 0.64 eV. The lowest zero that is sharp, or has little loss, is the plasmon at 23.23 eV.", "Up to 8 eV, the mean ε₂ of the transitions between bands has local peaks of 11 at 3.1 eV and 9.9 at 7.0 eV. It is already over 1 at 0.3 eV, the lowest energy that is looked at, so no onset is given. A clear window, in which it stays under 1 just above the plasmon, is looked for only where the plasmon lies under 5 eV.", "At 633 nm, depending on the polarisation, it reflects 40% along a, 40% along b and 46% along c, a contrast of 6 points.", "Between 0.5 and 5 eV, a small sphere of it in water absorbs with its most prominent peak at 1.87 eV, where its cross-section for each volume is 50 μm² per μm³ and ε is −3.5 + 3.9i for the polarisation that absorbs most. By 5 eV that cross-section has risen further, to 76. The sphere's plasmon needs ε₁ near −3.5 and a small ε₂.", "From 4.18 eV to 4.26 eV, ε₁ is negative for one polarisation and positive for another, and that is the widest of several such stretches. But to count as hyperbolic it has to be larger in size than ε₂ in both, and no such range is 0.05 eV wide. Within that stretch it comes nearest at 4.23 eV, where ε is 0.09 + 9.7i along a, −0.24 + 9.7i along b and 0.23 + 11i along c."]}, "run_times": {"this_property": ["r²SCAN single point with independent-particle optics (12 atoms, 420 k-points, 210-point k-mesh for the optics, 141 bands, k·p interpolation between the k-points): 2.7 min on 4 vCPUs (AMD EPYC)."]}}